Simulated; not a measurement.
{"formula": "Bi4Te3Se3", "space_group": "R3m", "property": "Seebeck coefficient against doping and temperature", "of": {"carriers": "electrons"}, "method": {"name": "Boltzmann equation at a constant relaxation time, on r²SCAN's bands with spin–orbit coupling and without rVV10", "program": "The DFT code and BoltzTraP2 26.3.1", "known_error": "In our tests on six undoped semimetals at 300 K, it had the wrong sign in four, and missed the measured coefficients by 9 to 177 μV/K. In later tests with the DFT code on ScAs and WSi₂, whose bands overlap by over 1 eV, it had the right signs, and missed their small coefficients by up to 7 μV/K. In our tests on 18 doped crystals with gaps under 1 eV in r²SCAN, it missed 76 measured coefficients by 24 μV/K in the median, and nine in ten by under 100. Our checks add no k-points between the lines that a note describes, so a value can occasionally be off by several times what they show, above all where many bands cross near an edge, as in a supercell."}, "notes": ["Each mass is that of one parabolic band with as many electrons and the same conductivity or Seebeck coefficient. Those are of the electrons alone, and count the undoped crystal's own among them.", "While one sign of carrier conducts, the coefficient depends on how the relaxation time changes with energy, and not on its length. The second set of values has scattering in proportion to the density of states, which in doped crystals missed measurements by more, nearly always falling short, and sometimes had the wrong sign.", "Doping only moves the Fermi level in the static crystal's bands, which is crude at 10²¹ per cm³. Phonon drag and polarons are left out, and whether the crystal can be so doped or so heated isn't calculated.", "The remaining notes are on the crystal's structure and ground state.", "The ground state's two gaps alone don't show whether spin–orbit coupling has inverted the bands.", "Without spin–orbit coupling, the gap in r²SCAN+rVV10 of a compound of Pb, Bi or Po can be far wider than the real one, as it is in PbTe and Bi₂Te₃.", "With spin–orbit coupling a gap in r²SCAN+rVV10 is usually too narrow, unless the bands are inverted, so it needn't be nearer the real one than the gap without."], "caution": "Some of these results are doubtful; see the notes after them.", "values": {"net_doping_per_cm3": [1e+18, 1e+19, 1e+20, 1e+21], "seebeck_coefficient_microvolt_per_K": {"300 K": [-63, -181, -51, null], "600 K": [21, -49, -100, null], "900 K": [-5, -28, -120, null]}, "seebeck_coefficient_with_scattering_by_density_of_states_microvolt_per_K": {"300 K": [-244, -193, -24, null], "600 K": [-154, -156, -56, null], "900 K": [-126, -125, -80, null]}, "seebeck_coefficient_by_axis_microvolt_per_K": {"a": {"300 K": [-86, -184, -50, null], "600 K": [-6, -70, -100, null], "900 K": [-29, -49, -122, null]}, "c": {"300 K": [null, null, -86, null], "600 K": [310, 274, -108, null], "900 K": [262, 248, -64, null]}}, "conductivity_over_relaxation_time_1e18_per_ohm_m_s": {"300 K": [0.18, 0.64, 5.3, null], "600 K": [1.3, 1.4, 5.4, null], "900 K": [3.1, 3.1, 5.8, null]}, "conductivity_over_relaxation_time_by_axis_1e18_per_ohm_m_s": {"a": {"300 K": [0.25, 0.93, 7.9, null], "600 K": [1.8, 2.0, 7.9, null], "900 K": [4.2, 4.4, 8.4, null]}, "c": {"300 K": [0.036, null, 0.31, null], "600 K": [0.33, 0.25, 0.33, null], "900 K": [0.76, 0.69, 0.52, null]}}, "undoped_seebeck_coefficient_microvolt_per_K": {"300 K": 62, "600 K": 29, "900 K": -2}, "undoped_seebeck_coefficient_with_scattering_by_density_of_states_microvolt_per_K": {"300 K": -189, "600 K": -153, "900 K": -126}, "undoped_seebeck_coefficient_by_axis_microvolt_per_K": {"a": {"300 K": 35, "600 K": 2, "900 K": -26}, "c": {"300 K": 346, "600 K": 312, "900 K": 263}}, "undoped_conductivity_over_relaxation_time_1e18_per_ohm_m_s": {"300 K": 0.17, "600 K": 1.3, "900 K": 3.1}, "undoped_conductivity_over_relaxation_time_by_axis_1e18_per_ohm_m_s": {"a": {"300 K": 0.23, "600 K": 1.8, "900 K": 4.2}, "c": {"300 K": 0.044, "600 K": 0.34, "900 K": 0.77}}, "undoped_carriers_of_each_sign_per_cm3": {"300 K": 1.3e+18, "600 K": 1.3e+19, "900 K": 3.5e+19}, "fermi_level_above_the_conduction_band_bottom_eV": {"300 K": [-0.05, 0.0, 0.17, null], "600 K": [-0.03, -0.01, 0.16, null], "900 K": [0.0, 0.02, 0.14, null]}, "conductivity_mass_in_electron_masses": {"300 K": [0.44, 0.45, 0.53, null], "600 K": [0.49, 0.5, 0.53, null], "900 K": [0.52, 0.52, 0.54, null]}, "seebeck_mass_in_electron_masses": {"300 K": [0.45, 0.42, 0.37, null], "600 K": [0.38, 0.38, 0.4, null], "900 K": [0.4, 0.4, 0.43, null]}, "highest_power_factor_over_relaxation_time_1e10_W_per_m_K2_s": {"300 K": 2.2, "600 K": 8.0, "900 K": 17}, "doping_at_that_power_factor_per_cm3": {"300 K": 2e+19, "600 K": 6e+20, "900 K": 7e+20}, "seebeck_coefficient_at_that_power_factor_microvolt_per_K": {"300 K": -153, "600 K": -55, "900 K": -78}, "with_a_coefficient_of_at_least_100_microvolt_per_K": {"highest_power_factor_over_relaxation_time_1e10_W_per_m_K2_s": {"600 K": 5.3, "900 K": 13}, "doping_at_that_power_factor_per_cm3": {"600 K": 1e+20, "900 K": 3e+20}, "seebeck_coefficient_at_that_power_factor_microvolt_per_K": {"600 K": -101, "900 K": -100}}, "gap_of_these_bands_eV": 0.15}, "structure": {"cell": {"a": 4.264, "c": 60.932}, "sites": [["Bi", "3a", 0, 0, 0], ["Bi", "3a", 0, 0, 0.1012], ["Bi", "3a", 0, 0, 0.4961], ["Bi", "3a", 0, 0, 0.6054], ["Te", "3a", 0, 0, 0.1919], ["Te", "3a", 0, 0, 0.6957], ["Te", "3a", 0, 0, 0.9095], ["Se", "3a", 0, 0, 0.3024], ["Se", "3a", 0, 0, 0.4101], ["Se", "3a", 0, 0, 0.7985]], "relaxed_in": "r²SCAN+rVV10", "starting_structure": "a calculated one from the Materials Project"}, "ground_state": {"method": "r²SCAN+rVV10", "program": "dft", "energy_above_hull_meV_per_atom": 1, "magnetic_order": "none"}, "notes_on_the_results": {"notes": ["The undoped crystal's own electrons and holes change the coefficient by 10 μV/K or more up to 10¹⁹ per cm³ at 300 K, up to 10¹⁹ at 600 K and up to 10²⁰ at 900 K, and the second set's often at heavier doping and lower temperature too. Those values, of which some even have their sign reversed, hang on the gap, and on giving electrons and holes the same relaxation time. r²SCAN usually makes a gap too narrow. HSE06 gives these bands a gap of 0.17 eV.", "The bands have a gap of 0.15 eV, against a gap of 0.48 eV without spin–orbit coupling. A narrow gap or an overlap can change much with the method, and these results with it.", "The sums count the calculated bands' states within 1.2 eV of the band edges, with BoltzTraP2's limit on the Fermi function's argument (fd._FD_XMAX) set to 60. For the second set, our script finds the mean squared velocity at each energy in bins of 0.005 meV, on up to eight randomly shifted k-meshes.", "BoltzTraP2 interpolated the bands from 860 k-points that symmetry leaves distinct, and misses further points near the edges by about 2 meV. The crystal's lattice planes lie up to 20.3 Å apart, so each k-point near a band edge was put on a line of 16 across the zone, at right angles to those planes. As a check, the sums were repeated with lines of half as many, and with a Fourier series that is smoother from one line to the next, and on a coarser mesh of the interpolated bands, each time with other random shifts. That changes the given tables of Seebeck coefficients and conductivities by 4% or less, with a coefficient's size taken as at least 86 μV/K and at most 500. Any that it changes by over 5%, or doesn't give, is null, as is an axis's coefficient wherever its conductivity is. So is any mass or power factor that rests on one, or itself changes by over 10%, or whose best doping isn't settled.", "The undoped values hang on the gap, and the coefficient above all on the assumption that electrons and holes have the same relaxation time. At 300 and 600 K the two sets disagree even in its sign, so the bands alone don't settle it.", "A Seebeck coefficient is also null where the Fermi level would lie over 0.5 eV beyond the gap, which wasn't calculated.", "The values without an axis are for grains of all orientations side by side. It can conduct under 5% as well along c as it does at best, so the coefficient there is of little use, and a few carriers of the other sign can set it.", "The highest power factor is sought among the dopings of 10¹⁷ to 10²¹ per cm³ that give the coefficient the carriers' own sign, and leave the Fermi level within 0.5 eV of the gap. At 600 and 900 K it is still rising at one of those limits. At 600 and 900 K its coefficient is under 100 μV/K in size, so the carriers' own conduction of heat would leave a poor thermoelectric."]}, "run_times": {"this_property": ["r²SCAN single point, 2 runs (10 atoms): 17 s (169 k-points) and 19 s (49 k-points) on 4 vCPUs.", "r²SCAN single point with band energies, 2 runs (10 atoms, 100 k-points): 13 s (bands at 7 k-points) and 29 s (bands at 55 k-points) on 4 vCPUs (AMD EPYC).", "r²SCAN+SOC single point with band energies, 7 runs (10 atoms, 64 k-points): from 22 s (bands at 8 k-points) to 6.3 min (bands at 248 k-points) on 16 vCPUs, summing to 18 min.", "BoltzTraP2, band interpolation and Boltzmann transport, 4 runs (10 atoms, 22 bands): from 50 s (436 irreducible k-points) to 93 s (860 irreducible k-points) on 4 vCPUs (AMD EPYC), summing to 4.6 min.", "Together these used 5.1 vCPU-hours."]}}